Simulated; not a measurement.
{"formula": "La6PdSn2", "space_group": "P-62m", "property": "magnetic moments under pressure", "method": {"name": "r²SCAN, from cells of slightly less and more volume with the shape and atoms relaxed, at 0 K", "program": "dft", "known_error": "In our tests of r²SCAN on three strongly magnetic metals, the net moment's fall with pressure was within 12% of the measured one in two of them, but three times too small in YFe₂, and in 29 crystals whose d ln m/d ln V was 1 or more, another meta-GGA found no magnetic order in half, and typically differed by a factor of two in the rest."}, "notes": ["The values leave out spin–orbit coupling.", "The remaining notes are on the crystal's structure and ground state.", "r²SCAN can give a metal moments that are too large, or that the real one lacks, and can choose the wrong order."], "caution": "The crystal's structure or ground state is in some doubt; see the notes after the results.", "values": {"log_moment_slope_with_log_volume": 2.17, "hydrostatic_bulk_modulus_GPa": 45.5}, "structure": {"cell": {"a": 8.737, "c": 4.413}, "sites": [["La", "3f", 0.4136, 0, 0], ["La", "3g", 0.7565, 0, 0.5], ["Pd", "1a", 0, 0, 0], ["Sn", "2d", "1/3", "2/3", 0.5]], "relaxed_in": "r²SCAN", "starting_structure": "a calculated one from the Alexandria database"}, "ground_state": {"method": "r²SCAN", "program": "dft", "energy_above_hull_meV_per_atom": 22, "magnetic_order": "antiferromagnetic", "kind_of_order_is_decided_in_this_method": false}, "notes_on_the_results": {"notes": ["With 2% less and more volume (steps of 0.02 in ln V), and the shape and atoms relaxed, in the same magnetic order, the pressure changes by +0.94 and −0.88 GPa, which is a bulk modulus of 45.5 GPa. Each 1% of volume changes a by 0.32% and c by 0.37%.", "The integral of the spin density's size, which is 0.39 μB per atom, changes by −4.47% when squeezed and by +4.21% when stretched, so d ln m/d ln V is 2.17.", "The remaining notes are on the crystal's structure and ground state.", "The magnetic order is undecided, since the lowest states are too close to rank with confidence.", "In its magnetic order, a distortion strains the crystal by up to 0.2% and shifts atoms by up to 0.02 Å, which is averaged out in the structure that is given."]}, "run_times": {"this_property": ["r²SCAN relaxation in a fixed cell, 9 runs (18 atoms, 180 k-points, spin-polarised): from 2.2 min (2 steps) to 8.5 min (3 steps) on 16 vCPUs, summing to 45 min."]}}